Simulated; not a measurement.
{"formula": "Tl2HgI2F2", "space_group": "C2/m", "property": "effective masses", "method": {"name": "r²SCAN+rVV10 without spin–orbit coupling or phonons, as the bare bands' conductivity masses, averaged over each edge's carriers at 300 K", "program": "The DFT code and BoltzTraP2 26.3.1", "known_error": "Without spin–orbit coupling, masses in compounds of Tl, Pb, Bi, Po or At can be far off, and in our tests on two lead chalcogenides were about four times the measured ones or more."}, "notes": ["The layers lie in the ab plane.", "A carrier's mass is the harmonic mean over directions.", "The distance to the next band is the least at one k-point, among the states within 0.1 eV of the edge.", "Spin–orbit coupling on its heavy atoms can change the masses markedly.", "Coordinates of k are in the reciprocal axes of the conventional cell.", "The remaining notes are on the crystal's structure and ground state.", "Without spin–orbit coupling, the gap in r²SCAN+rVV10 of a halide of Tl or Pb is typically about 10% too narrow.", "With spin–orbit coupling a gap in r²SCAN+rVV10 is usually too narrow, so it needn't be nearer the real one than the gap without."], "caution": "Some of these results are doubtful; see the notes after them.", "values": {"electron_mass_mₑ": 1.7, "electron_masses_by_direction_mₑ": {"along b": 0.77, "at 12° from the normal to the ab plane": 3.6, "at 12° from a": 4.5}, "electron_mass_within_layers_mₑ": 1.3, "electron_density_of_states_mass_mₑ": 5.2, "effective_density_of_conduction_states_at_300_K_per_cm3": 3e+20, "conduction_bottom_at": "near k = (0.92, 0.47, −0.31)", "distance_to_the_next_conduction_band_eV": 1.72, "hole_mass_mₑ": 1.2, "hole_masses_by_direction_mₑ": {"along [10−1]": 0.85, "along b": 0.97, "at 21° from the normal to the ab plane": 2.5}, "hole_mass_within_layers_mₑ": 0.95, "hole_density_of_states_mass_mₑ": 3.4, "effective_density_of_valence_states_at_300_K_per_cm3": 1.6e+20, "valence_top_at": "near k = (1.08, 0.14, −0.36)", "distance_to_the_next_valence_band_eV": 0.05}, "structure": {"cell": {"a": 13.561, "b": 4.211, "c": 8.49, "beta": 126.66}, "sites": [["Tl", "4i", 0.1699, 0, 0.7464], ["Hg", "2a", 0, 0, 0], ["I", "4i", 0.4243, 0, 0.7047], ["F", "4i", 0.2017, 0, 0.0726]], "relaxed_in": "r²SCAN+rVV10", "starting_structure": "a calculated one from the Alexandria database"}, "ground_state": {"method": "r²SCAN+rVV10", "program": "dft", "energy_above_hull_meV_per_atom": 5, "magnetic_order": "none"}, "notes_on_the_results": {"notes": ["HSE06 puts the conduction bottom near k = (0, 0.38, 0.02), so the electrons' masses may differ from these."]}, "run_times": {"this_property": ["r²SCAN+rVV10 single point with band energies, 2 runs (7 atoms, 60 k-points): 10 s (bands at 2 k-points) and 21 s (bands at 85 k-points) on 4 vCPUs (Intel Xeon).", "r²SCAN+rVV10 single point with band energies, 4 runs (7 atoms, 60 k-points): from 9 s (bands at 272 k-points) to 17 s (bands at 320 k-points) on 16 vCPUs (Intel Xeon), summing to 49 s.", "BoltzTraP2, band interpolation and Boltzmann transport (7 atoms, 4 bands, 566 irreducible k-points): 7 s on 4 vCPUs (AMD EPYC).", "Together these used 16 vCPU-minutes."]}}